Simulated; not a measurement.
{"material": "amorphous SiO₂/largely crystalline HfO₂ with an oxide layer of 50% Al and 50% Ga", "family": "dipole layers between amorphous silica and largely crystalline hafnia", "design": {"dopant": "Ga", "codopant": "Al", "share": 50}, "added_cations_1e14_per_cm2": {"Al": 3.63, "Ga": 3.63}, "method": "Learned potentials made this structure. NEP89 quenched the two films, and PET-MAD relaxed them, and then, with every mass set to 25 u, melted the middle of the stack at 5000 K, held it at 3200 K for 4.5 ps, cooled it to 1400 K in 9 ps and then to 100 K, and relaxed it. r²SCAN at 500 eV (PAW, Γ point, dipole correction) then relaxed it for up to 12 steps, towards 0.12 eV/Å. Atoms tagged 0 stayed where the potentials put them, and those tagged 2 moved as one body. The undoped stacks' and crystalline oxides' values were calculated beforehand in the DFT code, with the same PAW files. A threshold shift is the vacuum step of a blank, which is the same stack with a layer of HfO₂, less this stack's.", "check_against_measurements": "This method missed its check: for six elements, differences between mean shifts were 0.32 V off, where 0.25 was allowed and predicting no change gives 0.44. That supports a large change's direction, and not its size. The other quantities are unchecked. Measured with Al alone, in other stacks: +40 mV for each 10¹⁴/cm² (Suarez-Segovia et al., IEEE Electron Device Letters), and +0.12 V for 0.56 nm of its oxide (Zheng et al., IEEE Transactions on Electron Devices, 2022). No measured shift was compared for Ga.", "limits": "There is no silicon channel, gate metal or fixed charge, and the layer was put at the interface by hand. The potentials have no explicit long-range electrostatics. PET-MAD's energies favour large dipoles more than r²SCAN's do, so it probably exaggerates differences between layers. The slab's free faces can set its gap. The melt's height is fixed by an assumed volume for each oxide, which the added thickness mostly repeats.", "note": "This is one small glass. Its step scatters from glass to glass by 0.6 to 1.2 V, depending on the layer, so only the mean of many is a prediction. A state's shares are as the DFT code divides it among the atoms, and another division would give other shares.", "zero_of_the_shifts": "The blank only adds HfO₂ to HfO₂, which should shift nothing, yet its vacuum step lies 0.26 ± 0.05 V from that of the stack with no layer, for an unknown cause. So the zero of these shifts is unsure by about that much, and those from the blank were mostly more negative than the measured ones.", "threshold_shift_of_all_cells_V": {"mean": 0.173, "standard_error": 0.076, "cells": 128, "mean_from_the_stack_with_no_layer": 0.437}, "r2SCAN": {"vacuum_step_hafnia_less_silica_eV": -1.87, "slab_gap_eV": 4.132, "highest_filled_state_shares": {"O": 0.95, "Si": 0.0, "Hf": 0.05, "Ga": 0.0, "Al": 0.0}, "lowest_empty_state_shares": {"O": 0.42, "Si": 0.0, "Hf": 0.51, "Ga": 0.07, "Al": 0.0}, "threshold_shift_V": 0.816, "largest_force_left_eV_per_angstrom": 0.116, "dopants": {"Al": {"effective_coordination_number": 4.3, "oxygen_bond_angstrom": 1.808, "share_of_its_oxygens_on_Si": 0.33, "share_of_its_oxygens_on_Hf": 0.67}, "Ga": {"effective_coordination_number": 3.84, "oxygen_bond_angstrom": 1.848, "share_of_its_oxygens_on_Si": 0.5, "share_of_its_oxygens_on_Hf": 0.44}}, "Si_O_Si_bridges": 41, "oxygens_on_one_Si": 14, "O_O_bonds": 0}, "structure_from_the_learned_potentials": {"cell_angstrom": [10.5, 10.5, 29.0], "elements": "O Si O O O Si Si Si Si O O Si O O Si O O Si O O O Si O O O O O Si Si Si O O O O O Si O Si O Si O O O Si Si O O O Si Si O O Si O Si O O O O O O Si O O Si O O O O O O Si Hf O O Hf O Hf O Hf O O Hf O Hf O O O O O Hf Hf Hf O O Hf O O O Hf O Hf O Hf O O O O Hf Hf Hf Hf O Hf O O O Hf O O O O O Hf O Hf O O O O Hf O O O O Hf O O O O O Hf O O O O O Ga O O Al O Ga O O Ga Al O O O Al O Al Ga", "tags": "00010110100001111010110111100011010001011100000110011110100001100101011122221121112222111111222122112222111122111222211221212211111221112122221111111111111111111111", "positions_angstrom": [[9.705, 2.914, 5.48], [5.353, 4.503, 6.891], [2.316, 9.972, 6.004], [6.258, 3.481, 10.689], [0.91, 6.389, 7.82], [6.351, 6.564, 14.385], [6.538, 9.74, 11.107], [0.956, 6.766, 6.221], [2.313, 8.49, 10.927], [6.154, 0.969, 8.086], [7.594, 1.298, 5.918], [10.492, 2.656, 8.63], [0.578, 3.699, 7.535], [7.022, 8.78, 9.89], [4.768, 2.865, 11.021], [1.529, 7.382, 10.079], [2.265, 9.948, 10.201], [9.18, 1.547, 6.256], [5.223, 10.318, 10.418], [6.654, 5.392, 6.511], [10.124, 6.94, 13.32], [1.991, 9.504, 13.575], [1.204, 1.643, 9.008], [1.454, 8.717, 12.275], [7.579, 7.068, 13.439], [4.764, 1.88, 12.314], [2.068, 5.779, 13.352], [7.882, 5.614, 7.517], [3.874, 9.891, 6.541], [2.011, 6.292, 9.006], [5.949, 7.653, 15.505], [6.454, 6.171, 10.228], [5.508, 2.968, 6.374], [3.766, 7.926, 11.272], [10.183, 0.298, 5.907], [0.75, 9.684, 6.47], [4.953, 0.424, 5.838], [7.564, 7.295, 9.794], [9.308, 1.839, 7.855], [0.98, 4.119, 10.742], [10.228, 10.469, 10.544], [1.533, 3.073, 11.898], [0.666, 5.363, 5.398], [6.073, 1.426, 6.52], [3.725, 6.947, 6.703], [9.153, 5.271, 6.672], [5.13, 4.514, 8.512], [2.014, 4.798, 9.672], [0.484, 5.603, 13.052], [10.303, 4.247, 6.213], [4.221, 5.457, 6.246], [10.194, 3.415, 10.002], [0.983, 0.08, 9.457], [9.151, 9.243, 12.912], [6.333, 4.662, 9.613], [3.804, 10.355, 8.105], [2.037, 0.584, 13.282], [2.442, 7.147, 5.767], [4.506, 8.368, 6.466], [0.769, 9.697, 8.103], [0.193, 8.203, 6.004], [8.842, 7.57, 12.584], [7.741, 0.307, 11.353], [7.91, 7.113, 8.167], [4.909, 0.551, 9.055], [7.741, 9.979, 15.44], [7.689, 4.542, 8.738], [4.317, 1.999, 9.698], [3.37, 6.848, 8.3], [6.145, 9.074, 12.506], [8.713, 7.292, 10.998], [9.269, 0.16, 11.842], [0.944, 6.418, 23.164], [0.936, 2.416, 21.595], [0.944, 4.941, 21.78], [4.442, 1.164, 23.176], [9.644, 9.588, 19.898], [3.352, 2.032, 13.643], [2.694, 5.267, 23.596], [1.17, 7.93, 16.343], [2.041, 6.158, 16.25], [6.734, 5.124, 14.975], [6.191, 3.827, 22.07], [6.194, 0.015, 23.602], [0.94, 1.16, 23.175], [7.94, 10.194, 21.781], [8.15, 0.939, 18.012], [9.352, 2.776, 16.388], [9.686, 3.15, 19.768], [3.987, 1.441, 15.37], [7.723, 2.579, 19.408], [4.503, 4.19, 19.001], [7.942, 6.416, 23.166], [4.438, 7.664, 21.588], [0.942, 10.196, 21.774], [1.146, 9.66, 19.039], [2.691, 2.457, 23.55], [7.937, 2.417, 21.59], [6.815, 3.441, 17.753], [7.892, 4.215, 16.288], [6.194, 7.707, 23.543], [7.941, 1.165, 23.174], [4.443, 10.192, 21.787], [2.692, 3.825, 22.074], [2.013, 9.433, 17.287], [9.605, 7.966, 15.846], [1.501, 2.676, 14.824], [8.637, 5.717, 17.253], [6.192, 9.079, 22.071], [9.691, 9.081, 22.06], [2.578, 4.322, 15.946], [4.506, 0.375, 19.587], [4.504, 6.162, 18.87], [4.442, 6.412, 23.171], [2.686, 7.71, 23.541], [9.684, 2.461, 23.552], [7.938, 7.667, 21.581], [1.186, 2.509, 19.455], [2.717, 3.804, 19.912], [9.693, 5.272, 23.594], [4.441, 4.94, 21.78], [0.459, 0.961, 18.261], [9.692, 7.712, 23.531], [5.304, 1.936, 16.69], [4.438, 2.413, 21.591], [2.69, 9.078, 22.066], [6.512, 0.952, 19.936], [3.423, 8.937, 14.069], [2.444, 0.85, 19.744], [4.239, 3.951, 16.964], [0.552, 1.819, 16.425], [9.693, 0.017, 23.592], [6.192, 5.265, 23.594], [6.966, 2.139, 15.606], [0.271, 5.349, 11.479], [7.76, 9.89, 19.285], [2.687, 0.015, 23.595], [6.209, 3.824, 20.036], [7.941, 4.944, 21.778], [0.944, 7.666, 21.577], [6.189, 2.458, 23.545], [9.69, 3.829, 22.075], [5.829, 9.031, 19.868], [3.712, 3.997, 14.267], [3.979, 4.218, 11.524], [0.868, 9.14, 14.691], [5.493, 10.413, 17.409], [0.291, 2.706, 13.242], [9.684, 1.338, 12.842], [4.98, 6.435, 13.406], [9.036, 7.391, 17.418], [4.517, 2.065, 18.58], [4.458, 7.69, 19.714], [1.554, 3.277, 17.477], [10.248, 4.369, 13.843], [4.581, 8.249, 12.847], [8.27, 1.083, 16.151], [9.884, 0.481, 15.546], [0.147, 7.866, 18.126], [7.679, 8.473, 17.85], [9.444, 9.417, 14.827], [3.059, 8.96, 19.813], [3.702, 5.19, 12.949], [6.476, 9.101, 16.433]]}, "structure_after_r2SCAN": {"cell_angstrom": [10.5, 10.5, 29.0], "elements": "O Si O O O Si Si Si Si O O Si O O Si O O Si O O O Si O O O O O Si Si Si O O O O O Si O Si O Si O O O Si Si O O O Si Si O O Si O Si O O O O O O Si O O Si O O O O O O Si Hf O O Hf O Hf O Hf O O Hf O Hf O O O O O Hf Hf Hf O O Hf O O O Hf O Hf O Hf O O O O Hf Hf Hf Hf O Hf O O O Hf O O O O O Hf O Hf O O O O Hf O O O O Hf O O O O O Hf O O O O O Ga O O Al O Ga O O Ga Al O O O Al O Al Ga", "tags": "00010110100001111010110111100011010001011100000110011110100001100101011122221121112222111111222122112222111122111222211221212211111221112122221111111111111111111111", "positions_angstrom": [[9.705, 2.914, 5.48], [5.353, 4.503, 6.891], [2.316, 9.972, 6.004], [6.274, 3.479, 10.676], [0.91, 6.389, 7.82], [6.447, 6.46, 14.39], [6.606, 9.755, 11.089], [0.956, 6.766, 6.221], [2.377, 8.482, 10.901], [6.154, 0.969, 8.086], [7.594, 1.298, 5.918], [10.492, 2.656, 8.63], [0.578, 3.699, 7.535], [7.091, 8.805, 9.867], [4.795, 2.848, 11.013], [1.546, 7.381, 10.087], [2.3, 9.944, 10.186], [9.18, 1.547, 6.256], [5.282, 10.329, 10.414], [6.654, 5.392, 6.511], [10.186, 6.942, 13.293], [2.139, 9.426, 13.582], [1.204, 1.643, 9.008], [1.561, 8.697, 12.275], [7.651, 7.03, 13.452], [4.834, 1.855, 12.302], [2.132, 5.805, 13.271], [7.882, 5.614, 7.517], [3.874, 9.891, 6.541], [2.011, 6.292, 9.006], [6.06, 7.512, 15.554], [6.459, 6.186, 10.222], [5.508, 2.968, 6.374], [3.838, 7.908, 11.212], [10.183, 0.298, 5.907], [0.75, 9.684, 6.47], [4.953, 0.424, 5.838], [7.582, 7.301, 9.787], [9.308, 1.839, 7.855], [0.977, 4.102, 10.742], [10.271, 10.452, 10.56], [1.548, 3.059, 11.888], [0.666, 5.363, 5.398], [6.073, 1.426, 6.52], [3.725, 6.947, 6.703], [9.153, 5.271, 6.672], [5.13, 4.514, 8.512], [2.006, 4.803, 9.683], [0.544, 5.599, 13.049], [10.303, 4.247, 6.213], [4.221, 5.457, 6.246], [10.187, 3.407, 10.002], [1.006, 0.075, 9.455], [9.236, 9.216, 12.913], [6.334, 4.671, 9.61], [3.804, 10.355, 8.105], [2.166, 0.513, 13.334], [2.442, 7.147, 5.767], [4.506, 8.368, 6.466], [0.769, 9.697, 8.103], [0.193, 8.203, 6.004], [8.889, 7.552, 12.568], [7.807, 0.31, 11.382], [7.91, 7.113, 8.167], [4.909, 0.551, 9.055], [7.927, 9.81, 15.463], [7.689, 4.542, 8.738], [4.314, 1.988, 9.701], [3.37, 6.848, 8.3], [6.235, 9.034, 12.466], [8.732, 7.275, 10.988], [9.335, 0.15, 11.873], [1.25, 6.188, 23.156], [1.241, 2.186, 21.588], [1.249, 4.711, 21.772], [4.747, 0.934, 23.169], [9.942, 9.384, 19.893], [3.45, 1.982, 13.656], [2.999, 5.038, 23.588], [1.387, 7.77, 16.322], [2.264, 5.996, 16.263], [6.86, 5.016, 14.956], [6.497, 3.597, 22.062], [6.499, -0.214, 23.595], [1.246, 0.931, 23.168], [8.245, 9.965, 21.774], [8.409, 0.747, 17.992], [9.519, 2.647, 16.389], [9.971, 2.946, 19.771], [4.094, 1.43, 15.4], [8.007, 2.395, 19.376], [4.813, 4.003, 19.02], [8.248, 6.187, 23.159], [4.744, 7.435, 21.581], [1.247, 9.966, 21.767], [1.438, 9.468, 19.018], [2.996, 2.228, 23.543], [8.243, 2.187, 21.583], [7.033, 3.274, 17.735], [8.057, 4.082, 16.237], [6.5, 7.477, 23.536], [8.247, 0.936, 23.167], [4.748, 9.962, 21.78], [2.997, 3.596, 22.067], [2.298, 9.207, 17.281], [9.807, 7.812, 15.846], [1.596, 2.612, 14.824], [8.842, 5.536, 17.227], [6.497, 8.849, 22.064], [9.996, 8.852, 22.053], [2.787, 4.165, 16.021], [4.806, 0.187, 19.58], [4.816, 5.967, 18.873], [4.748, 6.182, 23.164], [2.991, 7.48, 23.534], [9.99, 2.232, 23.545], [8.243, 7.437, 21.574], [1.478, 2.305, 19.444], [3.015, 3.595, 19.911], [9.998, 5.042, 23.586], [4.747, 4.711, 21.773], [0.736, 0.76, 18.241], [9.998, 7.482, 23.524], [5.491, 1.783, 16.695], [4.744, 2.183, 21.583], [2.996, 8.848, 22.059], [6.811, 0.762, 19.928], [3.577, 8.856, 14.037], [2.737, 0.646, 19.717], [4.471, 3.784, 16.994], [0.71, 1.684, 16.424], [9.999, -0.212, 23.584], [6.498, 5.036, 23.587], [7.136, 1.962, 15.589], [0.244, 5.306, 11.499], [8.06, 9.7, 19.286], [2.993, -0.215, 23.587], [6.525, 3.632, 20.041], [8.247, 4.714, 21.771], [1.25, 7.436, 21.57], [6.494, 2.228, 23.538], [9.996, 3.599, 22.068], [6.131, 8.831, 19.867], [3.774, 3.962, 14.261], [3.997, 4.182, 11.532], [1.042, 9.02, 14.707], [5.673, 10.252, 17.426], [0.363, 2.71, 13.276], [9.773, 1.326, 12.869], [5.074, 6.365, 13.401], [9.263, 7.202, 17.403], [4.802, 1.898, 18.617], [4.757, 7.497, 19.706], [1.762, 3.097, 17.496], [10.346, 4.376, 13.901], [4.694, 8.164, 12.778], [8.451, 0.925, 16.137], [10.061, 0.348, 15.524], [0.378, 7.682, 18.097], [7.916, 8.299, 17.851], [9.63, 9.265, 14.835], [3.351, 8.751, 19.814], [3.747, 5.158, 12.953], [6.674, 8.936, 16.463]]}, "run_times": ["melt and quench of 2 cells with the learned potential PET-MAD, 64 runs (164 atoms): 2,013 to 5,082 s each on 4 vCPUs (AMD EPYC, Intel Xeon).", "r²SCAN relaxation, 128 runs (164 atoms): 107 to 628 s each on 16 vCPUs (AMD EPYC, Intel Xeon).", "HSE06 single point, 4 runs (164 atoms): 346 to 918 s each on 16 vCPUs (AMD EPYC, Intel Xeon)."]}